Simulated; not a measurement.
{"formula": "Sc2Co3Ge5", "space_group": "C2/c", "property": "magnetic ground state among collinear orders", "method": {"name": "r²SCAN", "program": "dft", "known_error": "On metals of V to Ni other than oxides and halides in our tests, it told rightly whether a magnet has a net moment or is an antiferromagnet in 82 of 96, made strong magnets' net moments 14% too large on average, and gave moments to 13 of 22 that have no magnetic order. Its competing phases and elements may have used any of our builds. Put on one zero, their energies agreed within 0.13 meV per atom in nine of ten, but about one magnetic run in fifty ended in another state."}, "notes": ["The moments are spins alone, and a site's is that within a sphere whose radius is about 0.4 of its atom's shortest bond.", "A label such as Co1 counts that element's sites, in the structure's order.", "r²SCAN puts the magnetic metals Cr, Fe and Co too low in energy beside many of their compounds, so one that has been made can seem unstable, most of all where that element is among its competing phases.", "Plain r²SCAN's moments in the antiferromagnetic metals that we tested were about right where the measured ones are large, but 1 to 2 μB too high where those are about 2 μB or less. Plain r²SCAN also gives moments, small or large, to many metals that have no magnetic order."], "caution": "Some of these results are doubtful; see the notes after them.", "values": {"magnetic_order": "antiferromagnetic", "kind_of_order_is_decided_in_this_method": false, "net_moment_μB_per_formula_unit": 0.0, "site_moments_μB": {"Sc": [0.05, -0.05, 0.0], "Co1": [0.69, -0.69], "Co2": [0.29, -0.29, 0.24, -0.24]}, "list_of_orders": [{"order": "the ground state's order (spins opposed in none of the Co1–Co1 pairs at 2.78 Å, all of the Co2–Co2 pairs at 3.75 Å and 1/3 of the Co1–Co2 pairs at 4.37 Å)", "energy_meV_per_magnetic_atom": -1.7}, {"order": "spins opposed in none of the Co1–Co1 pairs at 2.78 Å, none of the Co2–Co2 pairs at 3.75 Å and 2/3 of the Co1–Co2 pairs at 4.37 Å", "energy_meV_per_magnetic_atom": -0.6}, {"order": "parallel spins", "energy_meV_per_magnetic_atom": 0}, {"order": "spins opposed in all of the Co1–Co1 pairs at 2.78 Å, all of the Co2–Co2 pairs at 3.75 Å and 1/3 of the Co1–Co2 pairs at 4.37 Å (0.2 μB on Co)", "energy_meV_per_magnetic_atom": 84}]}, "structure": {"cell": {"a": 10.637, "b": 11.573, "c": 5.562, "beta": 118.69}, "sites": [["Sc", "8f", 0.2308, 0.1457, 0.2315], ["Co", "4e", 0, 0.5024, 0.25], ["Co", "8f", 0.0923, 0.1427, 0.6222], ["Ge", "4e", 0, 0.0131, 0.25], ["Ge", "4e", 0, 0.2759, 0.25], ["Ge", "4e", 0, 0.7077, 0.25], ["Ge", "8f", 0.1771, 0.4131, 0.1779]], "relaxed_in": "r²SCAN", "starting_structure": "a guess, made by putting other elements into another crystal's structure, and relaxing or resizing it with learned potentials"}, "ground_state": {"method": "r²SCAN", "program": "dft", "energy_above_hull_meV_per_atom": 14}, "notes_on_the_results": {"notes": ["By their coarse meshes of k-points, the list's energies can be several meV off.", "The magnetic order is undecided, since the lowest states are too close to rank with confidence. One of them has a net moment of 1.0 μB per formula unit, and the values are for another. Spins are parallel out to 5.56 Å, and opposed in half of the Co1–Co1 pairs at 7.39 Å and in half at 7.48 Å. That leaves out the Co atoms with smaller moments. The spins form alternating (110) layers, 7.3 Å apart.", "This is the lowest state found from ten collinear starts. The list's distances and energies, per magnetic atom, are from rougher runs with fewer k-points, on the structure relaxed from parallel spins. With the two compared states relaxed and with the full k-points, this state lies 2.9 meV per magnetic atom below parallel spins. The list leaves out further states, from +50 up. The atoms that count as magnetic here are 1/3 of the Co."]}}